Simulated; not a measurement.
{"formula": "Ba3Ca2Ag2", "space_group": "C2/m", "property": "electric field gradients and quadrupole couplings", "method": {"name": "r²SCAN", "program": "dft", "known_error": "These runs use the DFT code's usual PAW data, as the ground state did."}, "notes": ["The gradients are for atoms at rest. Vzz is the tensor's principal value of largest size. A coupling is the size of eQVzz/h, for the isotope's tabulated quadrupole moment Q (Stone, IAEA, INDC(NDS)-0833, 2021). A site's number counts its element's sites in the structure's order.", "The gradients are those of the magnetic state, whose order, uneven filling of the orbitals or slight distortion can give a site a gradient or an asymmetry that the structure's symmetry forbids. Where it makes a site's atoms differ, the largest is given. An NQR line leaves out the hyperfine field of that order, which would split it."], "caution": "Some of these results are doubtful; see the notes after them.", "values": {"sites": {"Ba1": {"Vzz_1e21_V_per_m2": 9.49, "asymmetry": 0.3, "Vzz_axis": "along c", "isotope": "137Ba", "quadrupole_coupling_size_MHz": 54.1, "highest_NQR_line_MHz": 27.5}, "Ba2": {"Vzz_1e21_V_per_m2": 1.63, "asymmetry": 0.95, "Vzz_axis": "at 50° to its shortest bond (to Ag)", "isotope": "137Ba", "quadrupole_coupling_size_MHz": 9.3, "highest_NQR_line_MHz": 5.31}, "Ca": {"Vzz_1e21_V_per_m2": 1.09, "asymmetry": 0.31, "isotope": "43Ca", "quadrupole_coupling_size_MHz": 1.08, "highest_NQR_line_MHz": 0.229}, "Ag": {"Vzz_1e21_V_per_m2": -4.55, "asymmetry": 0.02}}}, "structure": {"cell": {"a": 14.723, "b": 4.347, "c": 9.966, "beta": 113.91}, "sites": [["Ba", "2a", 0, 0, 0], ["Ba", "4i", 0.1165, 0, 0.4352], ["Ca", "4i", 0.324, 0, 0.1704], ["Ag", "4i", 0.3132, 0, 0.7911]], "relaxed_in": "r²SCAN", "starting_structure": "a calculated one from the Alexandria database"}, "ground_state": {"method": "r²SCAN", "program": "dft", "energy_above_hull_meV_per_atom": null, "magnetic_order": "ferromagnetic", "kind_of_order_is_decided_in_this_method": false}, "notes_on_the_results": {"notes": ["At Ca and Ag, a coarser mesh of k-points may change the gradient by up to a quarter, or by 0.04 × 10²¹ V/m² where it is small.", "Where the asymmetry is near 1, Vzz's sign and axis say little.", "The remaining notes are on the crystal's structure and ground state.", "The magnetic order is undecided, since no order with opposed spins was tried. DFT often gives a metal weak moments that the real one lacks, so this one's may not be real.", "We don't give the energy above the hull, which is in doubt."]}, "run_times": {"this_property": ["r²SCAN single point with electric field gradients (7 atoms, 1,458 k-points, spin-polarised): 10 min on 16 vCPUs (Intel Xeon).", "r²SCAN single point with electric field gradients on a coarser k-mesh as a check (7 atoms, 735 k-points, spin-polarised): 2.9 min on 16 vCPUs (Intel Xeon).", "Together these used 3.5 vCPU-hours."]}}